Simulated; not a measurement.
{"formula": "MoRu7", "space_group": "P-6m2", "property": "dilute substitutional solute", "of": {"solute": "Cu"}, "method": {"name": "r²SCAN supercell, relaxed in a fixed cell and corrected for its strain", "program": "dft", "known_error": "In pure non-magnetic metals, plain r²SCAN missed 22 measured heats of solution by 0.13 eV on average and up to 0.5, 32 changes of volume by 0.6 Å³ and up to 3.8, with transition metals' the worst, and 18 bindings with a vacancy by 0.07 eV and up to 0.2, and all three heats at saturation were 0.3 to 0.7 eV too high; no compound was checked."}, "notes": ["One atom of Cu took the place of one of Ru or Mo in a supercell of 48 atoms that repeats every 9.4 Å, and the atoms were relaxed in the fixed cell. Each of four unlike sites was calculated.", "No site between the atoms was calculated. Each relaxation kept its starting symmetry, so a lower form with less would have been missed. Zero-point motion and the entropy of vibrations are left out.", "An element's sites are numbered in the order in which the structure lists them."], "structure": {"cell": {"a": 5.436, "c": 4.293}, "sites": [["Mo", "1a", 0, 0, 0], ["Ru", "1d", "1/3", "2/3", 0.5], ["Ru", "3j", 0.497, 0.503, 0], ["Ru", "3k", 0.8311, 0.1689, 0.5]], "relaxed_in": "r²SCAN", "starting_structure": "an ordered model of a disordered alloy, made by putting other elements into a structure from the Materials Project or the Crystallography Open Database and relaxing it with the learned potential PET-OMat"}, "values": {"replaces": "Ru", "site": ["Ru", "3j", 0.497, 0.503, 0], "heat_of_solution_from_its_element_eV": 0.68, "chemical_potential_of_the_replaced_atom_for_that_heat_from_its_element_eV": -0.02, "heat_of_solution_at_saturation_eV": 0.68, "change_of_volume_Å3_per_solute_atom": -1.4}, "ground_state": {"method": "r²SCAN", "program": "dft", "energy_above_hull_meV_per_atom": 0, "magnetic_order": "none"}, "notes_on_the_results": {"notes": ["Its heat of solution on Ru2 is 0.68 eV, counted from fcc Cu (space group Fm-3m). That is for the growth of the host that favours the solute most, with a chemical potential, counted from the element at 0 K, of −0.02 eV for Ru, in equilibrium with solid MoRu₃ from the Materials Project. It would be 0.74 eV on Ru3, 1.12 eV on Ru1 and 1.43 eV on Mo, in the growth that favours each. So those differences aren't site preferences. In a growth in which the host is poorest in Ru, the Cu prefers the site of Ru2 to that of Mo by 0.92 eV. In a growth in which the host is poorest in Mo, the Cu prefers the site of Ru2 to that of Mo by 0.73 eV. None of the compounds of Cu that were calculated would form first in that growth, so the heat at saturation is the same. The higher that is, the less dissolves.", "Relaxing moves the nearest atoms: 10 Ru by under 0.01 Å on average; 2 Mo by 0.01 Å outwards on average. By the cell's stress and the host's bulk modulus, each atom of Cu would shrink the crystal by 1.4 Å³, or 10% of a mean atom's volume. The Cu has next to no moment."]}, "run_times": {"this_property": ["Choice of a supercell: 3 s on 16 vCPUs (AMD EPYC).", "r²SCAN single point, 8 runs: from 19 s (8 atoms, 1,296 k-points) to 8.8 min (48 atoms, 3×3×3 k-mesh, spin-polarised) on 4 vCPUs, summing to 23 min.", "r²SCAN single point, 2 runs (48 atoms, 6×6×6 k-mesh): 78 s to 8.5 min each on 16 vCPUs.", "r²SCAN single point (48 atoms, 6×6×6 k-mesh): 7 s on one H100 GPU.", "r²SCAN relaxation in a fixed cell, 2 runs (48 atoms, 3×3×3 k-mesh, 5 steps): 4 s each on one H100 GPU.", "r²SCAN relaxation in a fixed cell (48 atoms, 3×3×3 k-mesh, 4 steps): 68 s on 4 vCPUs (Intel Xeon 6975P-C).", "r²SCAN relaxation in a fixed cell, 5 runs (48 atoms, 3×3×3 k-mesh): from 21 s (4 steps) to 1.7 min (6 steps) on 16 vCPUs, summing to 4.5 min.", "Together these used 5.4 vCPU-hours and 15 s of an H100.", "Its runs, timed or not, include those on the perfect crystal, but not any shared ones behind its elements' energies and its competing phases."]}}